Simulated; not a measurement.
{"formula": "Sn3Ge", "space_group": "P-4m2", "property": "Raman spectrum", "method": {"name": "harmonic modes at Γ, from force constants by perturbation theory in r²SCAN", "program": "The DFT code, with our own scripts for the modes and their symmetries", "known_error": "In our tests on 8 metals, half of 23 measured Raman lines were met within 2.1%, but three were 13 to 15% off."}, "notes": ["Only a few kinds of bond are examined in naming a mode's motion, so it may also stretch others.", "The lines' areas aren't calculated.", "The k-points can move a metal's low modes far: in our tests a denser mesh raised one by half in one metal, and made a large imaginary one real in another.", "The values leave out spin–orbit coupling.", "The remaining notes are on the crystal's structure and ground state.", "r²SCAN puts grey tin, the reference for Sn, about 0.1 eV per atom too far below white tin, the metal (against the real difference in Mehl et al., arXiv:2010.07168). So a metal's formation energy can be about 0.1 eV too high for each Sn atom, as our fit to measured intermetallics also finds, with a wide scatter. That changes its energy above the hull only where elemental Sn is a competing phase."], "caution": "Some of these results are doubtful; see the notes after them.", "structure": {"cell": {"a": 4.486, "c": 6.37}, "sites": [["Sn", "1a", 0, 0, 0], ["Sn", "2g", 0, 0.5, 0.266], ["Ge", "1c", 0.5, 0.5, 0.5]], "relaxed_in": "r²SCAN", "starting_structure": "an ordered model of a disordered alloy, made by putting other elements into a structure from the Materials Project or the Crystallography Open Database and relaxing it with the learned potential PET-OMat"}, "values": {"lines_allowed_by_symmetry": 6, "strongest_line_cm-1": null, "strongest_line_percent_of_area": null, "strongest_line_efficiency_1e-9_per_cm_per_sr": null, "total_efficiency_1e-9_per_cm_per_sr": null, "lines": [{"frequency_cm-1": 47, "symmetry": "E", "kinetic_energy_and_motion": "Sn 81%, Ge 19%"}, {"frequency_cm-1": 159, "symmetry": "A1", "kinetic_energy_and_motion": "Sn 100%"}, {"frequency_cm-1": 171, "symmetry": "B2", "kinetic_energy_and_motion": "Sn 77%, Ge 23%"}, {"frequency_cm-1": 189, "symmetry": "E", "kinetic_energy_and_motion": "Sn 96%"}, {"frequency_cm-1": 213, "symmetry": "E", "kinetic_energy_and_motion": "Ge 61%, Sn 39%; stretches Sn–Ge"}, {"frequency_cm-1": 213, "symmetry": "B2", "kinetic_energy_and_motion": "Ge 60%, Sn 40%; stretches Sn–Ge"}], "optical_modes_by_where_symmetry_allows_them": {"Raman": "A1", "Raman and infrared": "2B2 + 3E"}}, "ground_state": {"method": "r²SCAN", "program": "dft", "energy_above_hull_meV_per_atom": 40, "magnetic_order": "none"}, "notes_on_the_results": {"notes": ["In r²SCAN the crystal has no gap, so any laser would be in resonance.", "A separate calculation of its harmonic spectrum, by frozen waves, found no imaginary mode at its own wavevectors."]}, "run_times": {"this_property": ["r²SCAN DFPT Γ-point phonons with their ground state (4 atoms, 1,694 k-points): 7.0 min on 16 vCPUs (AMD EPYC)."]}}